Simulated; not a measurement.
{"formula": "CaMn2O4", "space_group": "Pbcm", "property": "relaxed structure and ground state", "method": {"name": "PBE+U (U = 3.9 eV on Mn)", "program": "dft", "in_general": "The crystal is relaxed with density functional theory in a plane-wave PAW code, using PBE+U, with spin. That is PBE, a GGA functional, with Dudarev's U of 2.4 eV on V, 2.8 eV on Cr, 3.9 eV on Mn, 3.5 eV on Fe, 3.32 eV on Co, 6.2 eV on Ni, 4.38 eV on Mo and 6.2 eV on W. DFT starts from a learned potential's guess (PET-MAD or PET-OMat) where that lies near the starting structure, and from the starting structure too where the guess goes far. A few collinear magnetic orders are tried wherever a moment survives, and the relaxation keeps the starting symmetry unless such an order, or an order of the orbitals, lowers it. All this is at 0 K, for perfectly ordered crystals, without zero-point energy, spin–orbit coupling or long-range dispersion forces. Each U acts on the metal's d orbitals, made orthogonal to its neighbours' orbitals. The values are those that Wang et al. use (2021, Sci. Rep. 11, 15496), but we refitted V's, Cr's and Fe's to measured enthalpies, since theirs act on other orbitals and are too strong on these. With a U the d electrons can settle in several states. So where a magnetic ion's electrons have a choice of orbitals, or a magnet has little or no gap, the DFT code searches for the lowest state within the cell. Where its orbitals have less symmetry than the crystal, the atoms are free to follow.", "caveats": ["The reference energies of O₂, F₂, Cl₂ and each metal with a U, and most values of U, were fitted to measured formation enthalpies, which may have included this crystal's."]}, "caution": "Some of these results are doubtful; see the notes after them.", "structure": {"cell": {"a": 3.221, "b": 10.175, "c": 9.782}, "sites": [["Ca", "4d", 0.1709, 0.1496, 0.25], ["Mn", "8e", 0.3047, 0.6124, 0.5686], ["O", "4c", 0.0775, 0.25, 0], ["O", "4d", 0.3203, 0.8134, 0.25], ["O", "8e", 0.3079, 0.529, 0.1085]], "relaxed_in": "PBE+U (U = 3.9 eV on Mn)", "starting_structure": "a measured one from the Crystallography Open Database", "before_relaxation": {"space_group": "Pbcm", "cell": {"a": 3.149, "b": 9.98, "c": 9.66}, "sites": [["Ca", "4d", 0.185, 0.15, 0.25], ["Mn", "8e", 0.292, 0.613, 0.567], ["O", "4c", 0.099, 0.25, 0], ["O", "4d", 0.31, 0.814, 0.25], ["O", "8e", 0.295, 0.5263, 0.1085]]}}, "values": {"volume_Å3_per_atom": 11.45, "density_g_per_cm3": 4.43, "formation_energy_eV_per_atom": -2.379, "band_gap_eV": 2.2, "least_direct_gap_eV": 2.2, "magnetic_order": "antiferromagnetic", "net_spin_moment_μB_per_formula_unit": 0.0, "largest_atomic_spin_moment_μB": 3.35}, "measured": ["Measured at 280 K: a = 3.149 Å, b = 9.980 Å and c = 9.660 Å (Zouari et al., Journal of Alloys and Compounds, 2003; COD 9012372). The relaxed volume is 5.6% larger. In the measured cell, the relaxed fractional coordinates put every atom within 0.07 Å of its measured place."], "notes_on_the_results": {"notes": ["Relaxed CaMn₂O₄: space group Pbcm, 28 atoms in the primitive cell, 11.45 Å³ per atom, 4.43 g/cm³", "Neighbours: Ca has 8 O at 2.30 to 2.67 Å. Mn has 6 O (4 at 1.93 to 1.98 and 2 at 2.47 to 2.52 Å) [MnO₆ octahedron, uneven bonds, angles 81 to 96°]. O1 has 4 Mn (2 at 1.98 and 2 at 2.52 Å, the nearest two 103° apart) and 2 Ca at 2.67 Å. O2 has 2 Mn at 1.93 Å (134° apart) and 2 Ca at 2.30 and 2.34 Å. O3 has 3 Mn (1 at 1.93, 1 at 1.94 and 1 at 2.47 Å, the nearest two 99° apart) and 2 Ca at 2.41 and 2.50 Å. The shortest Mn–Mn distance is 2.94 Å, Ca–Ca 3.22 Å and Ca–Mn 3.23 Å.", "Formation energy: −2.379 eV per atom, from fcc Ca (space group Fm-3m), Mn's fitted energy and O₂'s fitted energy.", "Magnetism: antiferromagnetic, with no net moment. Spins are opposed in all of the Mn–Mn pairs at 2.94 Å and in all at 3.10 Å. The pairs that O bridges at over 140° are Mn–O–Mn at 4.47 Å (166°), all parallel. The moments within atomic spheres, whose radii are about 0.4 of each atom's shortest bond and so grow with it, are Mn ±3.35 μB.", "This is the lowest state found from 38 collinear starts. On the structure relaxed from parallel spins, rougher runs with fewer k-points give the states these energies in meV per Mn, by the share of Mn–Mn pairs that are opposed: this order (all at 2.95 Å, all at 3.14 Å, all at 3.54 Å and none at 4.50 Å), −19.3; all at 2.95 Å, all at 3.14 Å, none at 3.54 Å and none at 4.50 Å, −17.3; all at 2.95 Å, none at 3.14 Å, all at 3.54 Å and none at 4.50 Å, −16.1; all at 2.95 Å, none at 3.14 Å, none at 3.54 Å and none at 4.50 Å, −13.2; parallel, 0; all at 2.95 Å, none at 3.14 Å, all at 3.54 Å and all at 4.50 Å, +1.1. With each relaxed and with the full k-points, this state lies 22 meV per Mn below parallel spins. The list leaves out further states, from −10.3 up.", "Occupations of the d shells' natural orbitals, out of 1 for each spin, with U = 3.9 eV on Mn: Mn, majority 1.00 × 3, 0.98, 0.52 and minority 0.26, 0.11, 0.10, 0.07, 0.06.", "These electrons may settle in several states, and this is the lowest that a search found in this cell.", "Band gap (PBE+U): 2.20 eV, direct. That is in the zone of the magnetic cell, which is twice as large as the crystal's primitive cell and folds its bands."]}, "run_times": {"this_calculation": ["The learned potential PET-OMat, first guess at the structure, which DFT may not use (28 atoms): 10 s on 4 vCPUs (AMD EPYC).", "PBE+U single point, 43 runs (spin-polarised): from 13 s (28 atoms, 20 k-points, light settings) to 33 s (56 atoms, 8 k-points, light settings) on 4 vCPUs (AMD EPYC), summing to 16 min.", "PBE+U single point, 3 runs (spin-polarised): from 13 s (28 atoms, 126 k-points) to 56 s (56 atoms, 60 k-points) on 16 vCPUs, summing to 1.7 min.", "PBE+U search for the lowest filling of the orbitals, 2 runs (spin-polarised, light settings): 21 s (28 atoms, 10 k-points) and 30 s (56 atoms, 4 k-points) on 4 vCPUs (AMD EPYC).", "PBE+U relaxation, 2 runs (spin-polarised): 20 s (28 atoms, 32 k-points, 6 steps) and 59 s (56 atoms, 16 k-points, 5 steps) on 16 vCPUs (Intel Xeon).", "PBE+U single point with band energies, 2 runs (56 atoms, 60 k-points, spin-polarised): 36 s (bands at 4 k-points) and 2.1 min (bands at 54 k-points) on 16 vCPUs.", "Together these used 2.7 vCPU-hours."]}}